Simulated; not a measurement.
{"formula": "Ba2SrMoO6", "space_group": "I4/m", "property": "effective masses", "method": {"name": "r²SCAN without spin–orbit coupling or phonons, as the bare bands' conductivity masses, averaged over each edge's carriers at 300 K", "program": "The DFT code and BoltzTraP2 26.3.1", "known_error": "We have no test on bands as narrow as its holes', whose masses depend strongly on the functional, and whose real carriers often hop as small polarons, while in our tests the electrons' masses of 12 semiconductors were 8% off HSE06's."}, "notes": ["A carrier's mass is the harmonic mean over directions.", "The distance to the next band is the least at one k-point, among the states within 0.1 eV of the edge.", "Coordinates of k are in the reciprocal axes of the conventional cell.", "The remaining notes are on the crystal's structure and ground state.", "The gap in r²SCAN is typically 20 to 30% too narrow, by our tests."], "values": {"electron_mass_mₑ": 1.0, "electron_masses_by_direction_mₑ": {"in the ab plane": 1.2, "along c": 0.75}, "electron_density_of_states_mass_mₑ": 1.7, "effective_density_of_conduction_states_at_300_K_per_cm3": 5.7e+19, "conduction_bottom_at": "zone-boundary point k = (0.5, 0.5, 0)", "distance_to_the_next_conduction_band_eV": 0.7, "hole_mass_mₑ": 5.0, "hole_masses_by_direction_mₑ": {"in the ab plane": 4.0, "along c": 9.8}, "hole_density_of_states_mass_mₑ": 14, "effective_density_of_valence_states_at_300_K_per_cm3": 1.3e+21, "valence_top_at": "near k = (0.27, 0.01, 0.95)", "distance_to_the_next_valence_band_eV": 0.04}, "structure": {"cell": {"a": 6.016, "c": 8.695}, "sites": [["Ba", "4d", 0, 0.5, 0.25], ["Sr", "2a", 0, 0, 0], ["Mo", "2b", 0, 0, 0.5], ["O", "4e", 0, 0, 0.2779], ["O", "8h", 0.2266, 0.3344, 0]], "relaxed_in": "r²SCAN", "starting_structure": "a calculated one from the Open Quantum Materials Database"}, "ground_state": {"method": "r²SCAN", "program": "dft", "energy_above_hull_meV_per_atom": 0, "magnetic_order": "none"}, "run_times": {"this_property": ["r²SCAN single point with band energies, 2 runs (10 atoms, 4×4×4 k-mesh): 8 s (bands at 1 k-point) and 11 s (bands at 52 k-points) on 4 vCPUs (AMD EPYC).", "r²SCAN single point with band energies, 4 runs (10 atoms, 4×4×4 k-mesh): from 9 s to 12 s (both of those: bands at 320 k-points) on 16 vCPUs (AMD EPYC), summing to 42 s.", "BoltzTraP2, band interpolation and Boltzmann transport (10 atoms, 9 bands, 562 irreducible k-points): 9 s on 4 vCPUs (Intel Xeon).", "Together these used 13 vCPU-minutes."]}}